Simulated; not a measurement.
{"formula": "Ge4Se3S", "space_group": "P-1", "property": "a dopant's or impurity's charge states, levels and formation energy", "of": {"defect": "Au on Ge's site", "site": ["Ge", "2i", 0.2418, 0.616, 0.6208]}, "series": ["Guests on Ge's site in Ge4Se3S (P-1)", "Au on Ge's site in different crystals"], "results": {"r²SCAN+rVV10": {"method": {"name": "r²SCAN+rVV10 supercell at one k-point, searched from several starting structures in PBEsol, corrected for its size, and set against HSE06's band edges, with the energies of the states that are stable or nearly so from a larger supercell of 144 atoms at four k-points", "program": "VASP 6.6.1 for the supercells and the alignment of the band edges, and our DFT code for the host's permittivities, gap in HSE06 and competing phases, with our own scripts for the search, the relaxations and the size correction", "known_error": "As it's run here, against 33 measured levels of 4d and 5d metals on a site (21 in Si or Ge), this method was 0.18 eV off on average, or 14% of the gap (35% at worst), and mostly too high, where guessing mid-gap is 26% off. Any that it didn't find in the gap (5) count as at its edge. That passed our mark. As it's run here, 23 levels of single acceptors were 0.20 eV from measured ones on average, or 48% of their mean depth, and mostly too deep. It gave no value for 1 more, which may be the harder ones. The tests of the method as it's run here weren't blind: the calculation, and our rules for which values count, were refined after results on those cases had been seen, though nothing was fitted to them. With earlier builds and no larger supercell, a blind test missed our pass mark on 15 acceptors, whose depths were 0.20 eV from measured ones on average (75% of the mean depth), and mostly too large. Formation energies were checked only for 8 interstitial 3d metals in Si, and were 0.43 eV (16%) from measured ones on average, and mostly too low.", "formation_energies": "They are VASP's, all raised by 0.04 eV, which is our DFT code's difference from it on single points at a charge of −1, each with its own elements. That is because VASP's PAW files here are lighter."}, "values": {"host_band_gap_in_HSE06_eV": 1.46, "stable_charges": [0, -1, -3], "further_charges_may_be_stable": true, "transition_levels": [{"charges": "0/-1", "above_valence_band_eV": 0.1, "below_conduction_band_eV": 1.35}, {"charges": "-1/-3", "above_valence_band_eV": 1.1, "below_conduction_band_eV": 0.36}], "formation_energy_with_fermi_level_at_valence_band_top_eV": {"0": 1.42, "-1": 1.52, "-2": 2.72, "-3": 3.71}, "formation_energy_with_fermi_level_in_mid_gap_eV": 0.79, "growth_for_these_energies": {"favours_the_defect": "most", "chemical_potentials_from_elements_at_0_K_eV": {"Au": 0.0, "Ge": 0.0}, "in_equilibrium_with": ["the phases into which the crystal would decompose, in its place", "elemental Au", "elemental Ge"]}, "unpaired_electrons": {"0": 1, "-1": 0, "-3": 0}, "capture_of_a_carrier": {"check_of_the_relaxation_energy": {"method": "r²SCAN+rVV10 in VASP, on its own structures, corrected for each cell's size", "in_the_first_supercell_at_one_k_point_eV": 0.27, "in_144_atoms_with_four_k_points_eV": 0.28}, "charge_before": -3, "captures": "hole", "zero_phonon_line_eV": 1.0, "relaxation_energy_eV": 0.27, "mean_phonon_energy_meV": null, "huang_rhys_factor": null, "classical_barrier_to_nonradiative_capture_eV": 0.49, "emission_peak_if_radiative_eV": 0.73, "emission_width_at_300_K_eV": null}}, "bader_charges": {"method": "Bader's partition of r²SCAN+rVV10's density in our DFT code, on VASP's structures and spins, in units of e. They are usually much smaller than formal charges.", "by_the_cell's_charge": {"0": {"guest": 0.1, "atom_that_it_replaces": 0.74, "nearest_neighbours": [{"element": "Se", "count": 2, "mean_charge": -0.54, "in_the_perfect_crystal": -0.68}, {"element": "S", "count": 1, "mean_charge": -0.73, "in_the_perfect_crystal": -0.86}]}, "−1": {"guest": 0.02, "atom_that_it_replaces": 0.74, "nearest_neighbours": [{"element": "Se", "count": 2, "mean_charge": -0.59, "in_the_perfect_crystal": -0.68}, {"element": "S", "count": 1, "mean_charge": -0.78, "in_the_perfect_crystal": -0.86}]}, "−3": {"guest": -0.31, "atom_that_it_replaces": 0.74, "nearest_neighbours": [{"element": "Ge", "count": 2, "mean_charge": 0.71, "in_the_perfect_crystal": 0.74}, {"element": "Se", "count": 2, "mean_charge": -0.69, "in_the_perfect_crystal": -0.68}, {"element": "S", "count": 1, "mean_charge": -0.86, "in_the_perfect_crystal": -0.86}]}}}, "second_code": {"method": "Our DFT code repeated the stable states in r²SCAN+rVV10 as single points on VASP's structures and spins, with its own PAW files and its own energies of the elements. It then searched each for a lower electronic state, with the spin free and the atoms held. The structures, the band edges, any change in a larger supercell and any hydrogen-like estimate are taken from the first calculation, so those aren't checked.", "levels_above_valence_band": {"(0/−1)": {"VASP_eV": 0.1, "dft_eV": 0.11, "difference_as_percent_of_the_gap": 0.6}, "(−1/−3)": {"VASP_eV": 1.1, "dft_eV": 1.12, "difference_as_percent_of_the_gap": 1.7}}, "formation_energy_from_the_elements_in_mid_gap": {"VASP_eV": 0.75, "dft_eV": 0.79, "difference_as_percent": 5.9}, "search_by_charge": {"0": "It found no state more than 0.05 eV lower.", "−1": "It found no state more than 0.05 eV lower.", "−3": "It found no state more than 0.05 eV lower."}}}, "HSE06": {"method": {"name": "HSE06 supercell at one k-point, with the atoms relaxed from where r²SCAN+rVV10 left them after a search in PBEsol, and corrected for its size, with r²SCAN+rVV10's changes of energy in a larger supercell of 144 atoms at four k-points", "program": "Our DFT code, after the semilocal runs in VASP 6.6.1, with our own scripts for the search, the relaxations and the size correction", "known_error": "As it's run here, against 33 measured levels of 4d and 5d metals on a site (21 in Si or Ge), this method was 0.12 eV off on average, or 10% of the gap (32% at worst), and mostly too high, where guessing mid-gap is 26% off. Any that it didn't find in the gap (6) count as at its edge. That passed our mark. As it's run here, 22 levels of single acceptors were 0.12 eV from measured ones on average, or 29% of their mean depth. It gave no value for 2 more, which may be the harder ones. The tests of the method as it's run here weren't blind: the calculation, and our rules for which values count, were refined after results on those cases had been seen, though nothing was fitted to them."}, "values": {"host_band_gap_eV": 1.46, "stable_charges": [0, -1, -3], "further_charges_may_be_stable": true, "transition_levels": [{"charges": "0/-1", "above_valence_band_eV": 0.17, "below_conduction_band_eV": 1.29, "doubt": "Its hole may be widely spread, which in so small a cell makes it too deep"}, {"charges": "-1/-3", "above_valence_band_eV": 1.24, "below_conduction_band_eV": 0.22}]}}, "DD-RSH-CAM": {"method": {"name": "DD-RSH-CAM supercell at one k-point, with the atoms relaxed from where r²SCAN+rVV10 left them after a search in PBEsol, and corrected for its size, with r²SCAN+rVV10's changes of energy in a larger supercell of 144 atoms at four k-points", "program": "Our DFT code, after the semilocal runs in VASP 6.6.1, with our own scripts for the search, the relaxations and the size correction", "known_error": "As it's run here, against 31 measured levels of 4d and 5d metals on a site (21 in Si or Ge), this method was 0.17 eV off on average, or 13% of the gap (32% at worst), and mostly too high, where guessing mid-gap is 25% off. Any that it didn't find in the gap (6) count as at its edge. That passed our mark. It gave no value for 2 more. As it's run here, 20 levels of single acceptors were 0.53 eV from measured ones on average, or 122% of their mean depth, and mostly too deep. We count that as a miss. It gave no value for 4 more, which may be the harder ones. The tests of the method as it's run here weren't blind: the calculation, and our rules for which values count, were refined after results on those cases had been seen, though nothing was fitted to them."}, "values": {"host_band_gap_eV": 1.41, "stable_charges": [0, -1, -3], "further_charges_may_be_stable": true, "transition_levels": [{"charges": "0/-1", "above_valence_band_eV": 0.18, "below_conduction_band_eV": 1.23, "doubt": "Its hole may be widely spread, which in so small a cell makes it too deep"}, {"charges": "-1/-3", "above_valence_band_eV": 1.24, "below_conduction_band_eV": 0.18}]}}}, "agreement": "The functionals r²SCAN+rVV10, HSE06 and DD-RSH-CAM agree that this defect can turn negative (an acceptor level), and that it is stable at a charge of 0, −1 and −3. A level counts here however deep it is, and needn't dope the crystal. Further charges may be stable in each. Of the levels that can be compared, (−1/−3) differs most: r²SCAN+rVV10, HSE06 and DD-RSH-CAM put it 75%, 85% and 88% of the way up their gaps, and differ by 13% of the gap. These results aren't independent: the hybrids start from r²SCAN+rVV10's structures and spins, or from each other's, and try no other charge, and r²SCAN+rVV10 takes HSE06's band edges.", "formation_energy_from_the_elements_in_mid_gap": {"about": "The guest comes from its element at 0 K, and any atom that it replaces returns to its own, so no compound limits their chemical potentials. The Fermi level is in the middle of HSE06's gap, and each method has its own lowest charge there. The elements have r²SCAN's structures and magnetic orders in each method, but for weak moments and moves worth under 0.05 eV, and any change that r²SCAN found in a larger supercell is added in each. Unless it's noted otherwise, the r²SCAN and rev-vdW-DF2 values are VASP's, shifted by our DFT code's difference from it on single points in r²SCAN. The HSE06 value comes from the same code and supercells as its levels, with no dispersion forces. The rev-vdW-DF2 value comes from single points in VASP on r²SCAN's structures and spins, at each charge within 0.5 eV of the lowest in r²SCAN. HSE06's and rev-vdW-DF2's formation energies haven't been checked against measurements.", "r²SCAN+rVV10": {"program": "VASP, shifted towards our DFT code", "charge": -1, "energy_eV": 0.79}, "HSE06": {"program": "our DFT code", "charge": -1, "energy_eV": 0.64, "by_charge_with_fermi_level_at_valence_band_top_eV": {"0": 1.2, "−1": 1.37, "−3": 3.86}}, "rev-vdW-DF2": {"program": "VASP, shifted towards our DFT code", "charge": -1, "energy_eV": 1.07}, "agreement": {"on_the_sign": "they agree", "spread_eV": 0.43, "spread_as_percent_of_the_mean_size": 52}}, "explaining_quantities": {"about": "These are for the first supercell, and the charges that came out stable, except those whose energy is only an estimate. Each functional relaxes from the last one's structure, and stops once it's predicted to gain under 8 meV more (16 in r²SCAN, after its first step), so distances may be a few hundredths of an Å off its own minimum, or still the last one's. One k-point can split bonds that should be equal, by as much as 6% for a soft centre in a narrow gap, and so a splitting of that size doesn't show a real distortion. A guest's move off its site may be false too. Orbitals are Kohn–Sham ones at the supercell's one k-point, which misses the band edges, and count from that functional's own valence-band top with no correction for the cell's charge, so they aren't transition levels. The nearest atoms needn't all be bonded.", "host_band_edges_on_r²SCAN+rVV10's_structure_with_the_mean_potentials_aligned": {"r²SCAN+rVV10": {"valence_band_top_eV": 0.0, "conduction_band_bottom_eV": 1.1}, "HSE06": {"valence_band_top_eV": -0.16, "conduction_band_bottom_eV": 1.3}}, "host_static_permittivity_in_r²SCAN_principal_values": [17.0, 17.6, 21.9], "r²SCAN+rVV10": {"moments_and_shares": "within VASP's atomic spheres", "nearest_atoms_of_the_replaced_atom_Å": {"S": [2.44], "Se": [2.57, 2.59]}, "by_charge": {"0": {"nearest_atoms_Å": {"S": [2.33], "Se": [2.44, 2.66]}, "guest_off_its_site_Å": 0.86, "largest_move_of_a_host_atom_Å": 0.37, "the_cell's_moment_μB": 1, "moment_on_the_guest_μB": 0.12, "highest_filled_orbital": {"eV": -0.02, "percent_on_the_guest": 11}, "lowest_empty_orbital": {"eV": 0.16, "percent_on_the_guest": 18}}, "-1": {"nearest_atoms_Å": {"S": [2.43], "Se": [2.47, 2.59]}, "guest_off_its_site_Å": 0.85, "largest_move_of_a_host_atom_Å": 0.38, "the_cell's_moment_μB": 0, "highest_filled_orbital": {"eV": -0.03, "percent_on_the_guest": 11}, "lowest_empty_orbital": {"eV": 1.29, "percent_on_the_guest": 1}}, "-3": {"nearest_atoms_Å": {"Ge": [2.49, 2.51], "S": [2.64], "Se": [2.79, 2.93]}, "guest_off_its_site_Å": 0.36, "largest_move_of_a_host_atom_Å": 1.04, "the_cell's_moment_μB": 0, "highest_filled_orbital": {"eV": 0.22, "percent_on_the_guest": 14}, "lowest_empty_orbital": {"eV": 1.31, "percent_on_the_guest": 1}}}}, "HSE06": {"moments_and_shares": "Hirshfeld's and Voronoi's, in our DFT code", "nearest_atoms_of_the_replaced_atom_Å": {"S": [2.43], "Se": [2.57, 2.57]}, "by_charge": {"+1": {"is_settled": false, "nearest_atoms_Å": {"S": [2.35], "Se": [2.45, 2.59, 2.92]}, "guest_off_its_site_Å": 0.86, "largest_move_of_a_host_atom_Å": 0.39, "the_cell's_moment_μB": 0, "highest_filled_orbital": {"eV": -0.2, "percent_on_the_guest": 1}, "lowest_empty_orbital": {"eV": 0.31, "percent_on_the_guest": 12}}, "0": {"nearest_atoms_Å": {"S": [2.34], "Se": [2.44, 2.65]}, "guest_off_its_site_Å": 0.87, "largest_move_of_a_host_atom_Å": 0.37, "the_cell's_moment_μB": 1, "moment_on_the_guest_μB": 0.14, "highest_filled_orbital": {"eV": -0.04, "percent_on_the_guest": 5}, "lowest_empty_orbital": {"eV": 0.39, "percent_on_the_guest": 13}}, "-1": {"nearest_atoms_Å": {"S": [2.41], "Se": [2.48, 2.57]}, "guest_off_its_site_Å": 0.89, "largest_move_of_a_host_atom_Å": 0.38, "the_cell's_moment_μB": 0, "highest_filled_orbital": {"eV": -0.05, "percent_on_the_guest": 5}, "lowest_empty_orbital": {"eV": 1.66, "percent_on_the_guest": 1}}, "-3": {"nearest_atoms_Å": {"Ge": [2.52, 2.54], "S": [2.64], "Se": [2.78, 2.93]}, "guest_off_its_site_Å": 0.34, "largest_move_of_a_host_atom_Å": 1.04, "the_cell's_moment_μB": 0, "highest_filled_orbital": {"eV": 0.26, "percent_on_the_guest": 11}, "lowest_empty_orbital": {"eV": 1.68, "percent_on_the_guest": 1}}}}, "DD-RSH-CAM": {"moments_and_shares": "Hirshfeld's and Voronoi's, in our DFT code", "nearest_atoms_of_the_replaced_atom_Å": {"S": [2.43], "Se": [2.58, 2.58]}, "by_charge": {"+1": {"is_settled": false, "nearest_atoms_Å": {"S": [2.38], "Se": [2.47, 2.63, 2.97]}, "guest_off_its_site_Å": 0.83, "largest_move_of_a_host_atom_Å": 0.4, "the_cell's_moment_μB": 0, "highest_filled_orbital": {"eV": -0.18, "percent_on_the_guest": 1}, "lowest_empty_orbital": {"eV": 0.37, "percent_on_the_guest": 8}}, "0": {"nearest_atoms_Å": {"S": [2.36], "Se": [2.46, 2.68]}, "guest_off_its_site_Å": 0.84, "largest_move_of_a_host_atom_Å": 0.38, "the_cell's_moment_μB": 1, "moment_on_the_guest_μB": 0.09, "highest_filled_orbital": {"eV": -0.04, "percent_on_the_guest": 4}, "lowest_empty_orbital": {"eV": 0.41, "percent_on_the_guest": 9}}, "-1": {"nearest_atoms_Å": {"S": [2.43], "Se": [2.5, 2.58]}, "guest_off_its_site_Å": 0.84, "largest_move_of_a_host_atom_Å": 0.39, "the_cell's_moment_μB": 0, "highest_filled_orbital": {"eV": -0.05, "percent_on_the_guest": 4}, "lowest_empty_orbital": {"eV": 1.61, "percent_on_the_guest": 1}}, "-3": {"nearest_atoms_Å": {"Ge": [2.54, 2.56], "S": [2.67], "Se": [2.8, 2.95]}, "guest_off_its_site_Å": 0.35, "largest_move_of_a_host_atom_Å": 1.02, "the_cell's_moment_μB": 0, "highest_filled_orbital": {"eV": 0.3, "percent_on_the_guest": 12}, "lowest_empty_orbital": {"eV": 1.63, "percent_on_the_guest": 1}}}}}, "structure": {"host": {"relaxed_in": "r²SCAN+rVV10", "relaxed_by": "our DFT code", "cell": {"a": 5.879, "b": 5.879, "c": 11.485, "alpha": 101.76, "beta": 102.22, "gamma": 100.71}, "sites": [["Ge", "2i", 0.1277, 0.246, 0.1248], ["Ge", "2i", 0.2418, 0.616, 0.6208], ["Ge", "2i", 0.2437, 0.8702, 0.3798], ["Ge", "2i", 0.3627, 0.2547, 0.8678], ["Se", "2i", 0.2075, 0.697, 0.1512], ["Se", "2i", 0.2975, 0.8064, 0.8498], ["Se", "2i", 0.3033, 0.2989, 0.3545], ["S", "2i", 0.1889, 0.2112, 0.6502]], "starting_structure": "an ordered model of a disordered alloy, made by putting other elements into a structure from the Materials Project or the Crystallography Open Database and relaxing it with the learned potential PET-OMat"}, "defect_in_r²SCAN+rVV10": {"supercell_vectors_Å": [[-11.759, 0.017, -0.021], [3.539, -2.952, -10.849], [-3.71, -11.548, 0.007]], "the_16_nearest_atoms_from_the_guest_by_charge_Å": {"0": [["S", -0.69, -2.23, 0.03], ["Se", 2.17, 1.12, 0.01], ["Se", -1.06, 1.03, 2.22], ["Se", 0.73, -0.52, -3.08], ["Ge", -0.16, -2.32, 2.41], ["Ge", 2.42, 0.64, 2.53], ["Ge", 2.96, -2.27, -0.24], ["Se", 2.39, -1.9, 2.23], ["Ge", -3.05, -2.33, -0.23], ["Ge", -2.6, -0.14, -2.84], ["Ge", -0.28, 2.68, -2.84], ["Se", -3.89, 0.95, 0.04], ["Ge", 1.88, 3.58, -0.22], ["Ge", 0.76, -3.07, -2.78], ["S", -1.66, 3.88, 0.1], ["Ge", 3.27, -0.1, -2.8]], "-1": [["S", -0.22, -2.36, -0.53], ["Se", -0.89, 1.01, 2.07], ["Se", 2.39, 0.81, -0.57], ["Ge", 0.21, -2.47, 1.84], ["Ge", 2.68, 0.46, 1.92], ["Se", -3.55, 0.78, -0.41], ["Ge", -2.57, -2.5, -0.73], ["Se", 1.08, -0.69, -3.55], ["Se", 2.76, -2.1, 1.74], ["S", -1.3, 3.7, -0.37], ["Ge", -3.33, 0.49, 2.11], ["Ge", -2.24, -0.31, -3.29], ["Ge", 2.21, 3.29, -0.73], ["Se", -3.1, -2.05, 1.77], ["Ge", 0.1, 2.5, -3.29], ["Ge", -0.9, 3.49, 2.02]], "-3": [["Ge", 0.05, 2.16, -1.24], ["Ge", -2.01, -0.34, -1.46], ["S", 0.12, -2.55, 0.68], ["Se", 2.67, 0.44, 0.68], ["Se", -0.41, 0.48, 2.86], ["Se", 1.46, -1.07, -2.7], ["Se", -3.43, 0.48, 0.7], ["Ge", -2.2, -2.84, 0.36], ["S", -1.03, 3.4, 0.69], ["S", -2.15, 1.94, -2.29], ["Ge", 2.59, 2.92, 0.44], ["Ge", 0.48, -2.76, 3.02], ["Ge", 2.96, 0.15, 3.16], ["Ge", -2.8, 0.12, 3.3], ["Ge", -0.5, 2.87, 3.34], ["Ge", 1.46, -3.54, -2.27]]}}}, "notes": {"on all the methods": ["Charges from +3 to −3 were calculated, in a supercell of 64 atoms whose images lie 11.8 Å apart. There, at one mean-value k-point, away from Γ, VASP relaxed 145 defect structures with PBEsol, and then, with r²SCAN+rVV10, the best at each charge that the defect held. A relaxation stops, often at its first step in the second functional, once it is predicted to gain under 4 meV more in the first or 8 meV in the second (16 after its first step), and that gain is counted. One that runs out of steps may have up to 50 meV left. The size correction (after Kumagai and Oba) uses a static permittivity of 17 to 22 by axis. Of the structures in PBEsol, 60 began from random distortions on the reported site, at charges of +1, 0, −1, −2 and −3, and six of these came to no usable end. Where PBEsol left other forms near the best there, the lowest few were relaxed in r²SCAN+rVV10 too. Last, seven in PBEsol began from the best structure of a nearby charge. That stage, with its finds carried to nearby charges, lowered the first supercell's own state by 0.25 eV at −2. Each of three sites of Ge had its own search through the charges. The numbers here are for the site Ge2, on which the defect costs least in r²SCAN+rVV10, to within 0.05 eV, at a charge of −1. Of the four sites that Ge has, only three were calculated.", "The levels on the other sites are only for information, and are from r²SCAN+rVV10's energies in the first supercell, counted from HSE06's valence-band top. On Ge3 it costs 0.01 eV more in mid-gap, and has (0/−1) at 0.12 eV. On Ge1 it costs 0.13 eV more in mid-gap, and has (+1/0) at 0.20 eV; (0/−1) at 0.28 eV.", "Only the nearest neighbours are listed, so longer bonds may be left out.", "An element's sites are numbered in the order in which the structure lists them.", "Every value leaves out spin–orbit coupling, which in r²SCAN+rVV10 hardly changes the host's gap. It is strong in the 5d shell of Au, so any level or spin that involves that shell is less sure.", "The host was relaxed with its symmetry kept. On a coarser k-mesh that both codes took, VASP's gap with the supercell's PAW files differs from our DFT code's in HSE06 by −0.006 eV (−0.4%), and in DD-RSH-CAM by +0.026 eV (+1.8%).", "DD-RSH-CAM's share of exact exchange comes from the electronic permittivity in r²SCAN, and wasn't made self-consistent. Fitted to the screening in the random-phase approximation on r²SCAN's bands, its inverse range is 1.24 Å⁻¹.", "The search can still miss a lower structure. In 91 settled defects of a random sample, twelve further random starting structures at each charge that they held lowered the least energy at some Fermi level by over 0.1 eV in 11, in r²SCAN's first supercell. The median of those falls was 0.4 eV (17% of the gap), and the largest 1.9 eV. Counting unstable charges too, 27 of 424 states fell by over 0.1 eV. This record's values include no such further random structures.", "At a charge of −2, the stage with random starts replaced the search's earlier state, for a gain of under 0.5 eV. That earlier state didn't go on to any larger supercell or hybrid, where it could be the lower. ", "To scale any error here, 0.1 eV is 6.9% of this crystal's gap in HSE06. The tests and other runs of ours that the methods' notes cite mostly used earlier builds of the programs."], "on r²SCAN+rVV10": ["Aligned by the mean electrostatic potential, HSE06's valence-band top lies 0.16 eV below r²SCAN+rVV10's, and its conduction-band bottom 0.19 eV above r²SCAN+rVV10's, whose gap is 1.10 eV with the supercell's settings. Unless it is said below, a deep level stays put while those edges move, so its depth changes by that edge's shift.", "With r²SCAN+rVV10, VASP also relaxed the states that are stable or nearly so in a larger supercell, of 144 atoms whose images lie 15.6 Å apart, and corrected them likewise. That changed their energies by −0.01 eV at +1, −0.03 eV at 0, −0.08 eV at −1, −0.05 eV at −2 and +0.02 eV at −3. In that cell they and the perfect crystal were last relaxed with four k-points in place of one, which by itself changed their energies by up to 0.04 eV, except that a state with a trapped or a widely spread carrier kept one, and takes that change from a state without it. The results include those changes, while the structures and the relaxation that follows a capture are the first cell's. Any other charge takes the change of the nearest one that was repeated. Counting from the valence-band top, the first cell alone gave (0/−1) at 0.15 eV; (−1/−3) at 1.05 eV.", "The level (−1/−3) takes more than one electron at once (negative U), and there the charge −2 lies 0.10 eV higher. At a charge of 0 the hole has a wide orbital made of the band's own states, so that hole's energy is counted from the valence-band top, and moves with it from r²SCAN to HSE06.", "At a charge of 0, with one unpaired electron and 35% of the atoms' spin on one Se and one Au, it has 1 S at 2.33 Å and 2 Se at 2.44 to 2.66 Å, where Ge had 1 S at 2.44 Å and 2 Se at 2.57 Å, and lies 0.9 Å off the site. At a charge of −1, it has 1 S at 2.43 Å and 2 Se at 2.47 to 2.59 Å, where Ge had 1 S at 2.44 Å and 2 Se at 2.57 Å, and lies 0.8 Å off the site. At a charge of −3, it has 2 Ge at 2.50 Å, 1 S at 2.64 Å and 2 Se at 2.79 to 2.93 Å, where Ge had 1 S at 2.44 Å and 2 Se at 2.57 Å, and lies 0.4 Å off the site, and 2 Ge atoms have moved 0.8 to 1.0 Å towards the defect's site.", "These energies put the crystal 31 meV per atom above its competing phases of other formulas, so it is taken as level with them, which narrows the chemical potentials' range or fixes them.", "At a charge of −3 the defect can capture a hole from the valence-band top, which frees 1.00 eV. The atoms then move, by 10.3 amu^½ Å in mass-weighted distance, and give 0.27 eV to phonons, so the emission peaks at 0.73 eV. Of that relaxation, 0.03 eV is the correction for the cell's size, mostly for the ions' polarisation beyond it. The motion and its forces are only those within the cell. The two states' parabolas cross 0.49 eV up, which is the classical barrier to capture without light. Any error in HSE06's gap passes into these energies. This capture is at the level (−2/−3), 1.00 eV above the valence-band top and 0.46 eV below the conduction-band bottom. That isn't among the levels above, since the state at a charge of −2 misses being stable by 0.10 eV where it comes nearest. In that state, with one unpaired electron and 65% of the atoms' spin on one Au, two Ge and two Se, it has 2 Ge at 2.55 Å, 1 S at 2.70 Å and 2 Se at 2.77 to 2.90 Å, where Ge had 1 S at 2.44 Å and 2 Se at 2.57 Å (of which 1 Se is now 3.23 Å away), and lies 0.8 Å off the site. With the atoms held, the captured hole's level lies near its band as the supercell's own run has that, which needn't be at the edge from which these energies count. So it may be mixed with that band's states, which would weaken the forces, and the phonons' energy, the Huang–Rhys factor and any emission's width aren't settled. This isn't the light of a transition within Au's own d or f shells, which wasn't calculated. In our tests of an earlier version of this method in GaN, emission peaks were 0.15 to 0.9 eV too low, or 4 to 26% of its gap.", "Where Au has a partly filled d or f shell, its levels are less sure, since r²SCAN misplaces such a shell. At a charge of +1 the defect misses being stable only because an empty level with a wide orbital is taken to move with the valence-band top. If that level is really the defect's own, the defect may turn positive in the gap after all.", "With the Fermi level at the valence-band top, the formation energy is 1.47 eV at a charge of +1. By these runs that charge is never stable, and in a larger cell the defect may not keep it.", "With the Fermi level less than 0.22 eV below the conduction-band bottom its energy is below zero, so it would form until it had pushed the Fermi level back.", "The chemical potentials rest on energies at 0 K in r²SCAN+rVV10, by our DFT code, of the elements, the host and any competing phases, each relaxed within its symmetry and searched for lower magnetic states in small cells. Those phases were picked from lists of known and predicted crystals by earlier calculations and learned potentials' estimates, so one may have been missed. Unmeasured cells that seem to be only the host with a little of the guest weren't counted."], "on HSE06": ["Our DFT code then relaxed the perfect cell and five of the defect's structures in HSE06, on the same lattice but without dispersion forces. The perfect cell's atoms moved by up to 0.02 Å, which gained 0.02 eV, and the defect's structures were given the same moves beforehand. The valence-band top and the gap of 1.47 eV are HSE06's by our DFT code for the crystal's own cell, whose atoms were relaxed likewise, but on a k-mesh and with its symmetry kept. That widened the gap by 0.01 eV.", "A carrier is widely spread in the hybrid. In so small a cell such a hole's exchange with itself and the size correction tend to make its level too deep, and it may really be shallow. The levels beside a charge of +1 aren't settled.", "A charge of +1 isn't counted, since its last carriers are probably the band's own, which only so small a cell holds near the defect.", "At each structure's end our DFT code searched for a lower electronic state, with the net spin free. The atoms were held in that search, so it can miss a state that is lower only once they have moved. For the states that count it found none more than 0.03 eV lower.", "With r²SCAN+rVV10, VASP also relaxed the states that are stable or nearly so in a larger supercell, of 144 atoms whose images lie 15.6 Å apart, and corrected them likewise. That changed their energies by −0.01 eV at +1, −0.03 eV at 0, −0.08 eV at −1, −0.05 eV at −2 and +0.02 eV at −3. In that cell they and the perfect crystal were last relaxed with four k-points in place of one, which by itself changed their energies by up to 0.04 eV, except that a state with a trapped or a widely spread carrier kept one, and takes that change from a state without it. HSE06 wasn't run in that cell, and its energies at those charges are given the same changes. Any other charge takes the change of the nearest one that was repeated.", "As the Fermi level rises through the gap, the defect's charge seems to go from +1 to 0, then −1, then −3. (+1/0) isn't settled, and came out 0.02 eV above the valence-band top and 1.45 eV below the conduction-band bottom. (0/−1) lies 0.17 eV above the valence-band top and 1.29 eV below the conduction-band bottom. (−1/−3) lies 1.24 eV above the valence-band top and 0.22 eV below the conduction-band bottom. It takes more than one electron at once (negative U), and there the charge −2 lies 0.23 eV higher.", "Counting from the valence-band top, the study from r²SCAN+rVV10's energies, in HSE06's gap of 1.46 eV on r²SCAN's structure, has (0/−1) at 0.10 eV; (−1/−3) at 1.10 eV.", "At a charge of +1, it has 1 S at 2.35 Å and 3 Se at 2.45 to 2.92 Å, where Ge had 1 S at 2.44 Å and 2 Se at 2.56 Å, and lies 0.9 Å off the site. At a charge of 0, with one unpaired electron and 33% of the atoms' spin on one Se and one Au, it has 1 S at 2.34 Å and 2 Se at 2.44 to 2.65 Å, where Ge had 1 S at 2.44 Å and 2 Se at 2.56 Å, and lies 0.9 Å off the site. At a charge of −1, it has 1 S at 2.41 Å and 2 Se at 2.48 to 2.57 Å, where Ge had 1 S at 2.44 Å and 2 Se at 2.56 Å, and lies 0.9 Å off the site. At a charge of −3, it has 2 Ge at 2.53 Å, 1 S at 2.64 Å and 2 Se at 2.78 to 2.93 Å, where Ge had 1 S at 2.44 Å and 2 Se at 2.56 Å, and lies 0.3 Å off the site, and 2 Ge atoms have moved 0.8 to 1.0 Å towards the defect's site.", "The defect's own relaxation in HSE06 gained 0.03 eV at +1, 0.02 eV at 0, 0.02 eV at −1, 0.03 eV at −2 and 0.03 eV at −3. At a charge of +1 a carrier has a wide orbital, which in so small a cell gains up to 0.09 eV too much by exchange with itself, so it may be bound that much less.", "The following capture's numbers are only for information, and aren't settled, since one of its two states isn't counted as stable. At a charge of −3 the defect can capture a hole from the valence-band top, which frees 1.01 eV. The atoms then move, by 10.9 amu^½ Å in mass-weighted distance, and give 0.27 eV to phonons, so the emission peaks at 0.74 eV. By the forces that set off that motion, the phonons' mean energy is 13 meV, and so the Huang–Rhys factor is 21. That makes the band 0.14 eV wide at half its height in the cold, and 0.28 eV at 300 K. The two states' parabolas cross 0.51 eV up, which is the classical barrier to capture without light. Any error in HSE06's gap passes into these energies. This capture is at the level (−2/−3), 1.01 eV above the valence-band top and 0.45 eV below the conduction-band bottom. That isn't among the levels above, since the state at a charge of −2 misses being stable by 0.23 eV where it comes nearest. In that state, with one unpaired electron and 60% of the atoms' spin on one Au, two Ge and two Se, it has 2 Ge at 2.61 Å, 1 S at 2.69 Å and 2 Se at 2.74 to 2.90 Å, where Ge had 1 S at 2.44 Å and 2 Se at 2.56 Å (of which 1 Se is now 3.25 Å away), and lies 0.8 Å off the site.", "Where Au has a partly filled d or f shell, its levels are less sure, since its starting structures and spins come from semilocal functionals, and a hybrid too can misplace such a shell. That near the conduction-band bottom, and at so high a charge, (−1/−3) may not lie in the gap at all, given the error of the correction for the cell's size."], "on DD-RSH-CAM": ["Our DFT code then relaxed the perfect cell and five of the defect's structures in DD-RSH-CAM, on the same lattice but without dispersion forces. The perfect cell's atoms moved by up to 0.02 Å, which gained 0.01 eV, and the defect's structures were given the same moves beforehand. The valence-band top and the gap of 1.41 eV are DD-RSH-CAM's by our DFT code for the crystal's own cell, whose atoms were relaxed likewise, but on a k-mesh and with its symmetry kept. That hardly changed the gap. DD-RSH-CAM's share of exact exchange falls from 100% at short range to 8% at long range, which is the inverse of the crystal's electronic permittivity, and is half way between at 0.4 Å.", "A carrier is widely spread in the hybrid. In so small a cell such a hole's exchange with itself and the size correction tend to make its level too deep, and it may really be shallow. The levels beside a charge of +1 aren't settled.", "A charge of +1 isn't counted, since its last carriers are probably the band's own, which only so small a cell holds near the defect.", "At each structure's end our DFT code searched for a lower electronic state, with the net spin free. The atoms were held in that search, so it can miss a state that is lower only once they have moved. For the states that count it found none more than 0.03 eV lower.", "With r²SCAN+rVV10, VASP also relaxed the states that are stable or nearly so in a larger supercell, of 144 atoms whose images lie 15.6 Å apart, and corrected them likewise. That changed their energies by −0.01 eV at +1, −0.03 eV at 0, −0.08 eV at −1, −0.05 eV at −2 and +0.02 eV at −3. In that cell they and the perfect crystal were last relaxed with four k-points in place of one, which by itself changed their energies by up to 0.04 eV, except that a state with a trapped or a widely spread carrier kept one, and takes that change from a state without it. DD-RSH-CAM wasn't run in that cell, and its energies at those charges are given the same changes. Any other charge takes the change of the nearest one that was repeated.", "As the Fermi level rises through the gap, the defect's charge seems to go from +1 to 0, then −1, then −3. (+1/0) isn't settled, and came out 0.05 eV above the valence-band top and 1.36 eV below the conduction-band bottom. (0/−1) lies 0.18 eV above the valence-band top and 1.23 eV below the conduction-band bottom. (−1/−3) lies 1.24 eV above the valence-band top and 0.18 eV below the conduction-band bottom. It takes more than one electron at once (negative U), and there the charge −2 lies 0.18 eV higher.", "Counting from the valence-band top, the study from r²SCAN+rVV10's energies, in HSE06's gap of 1.5 eV, has (0/−1) at 0.10 eV; (−1/−3) at 1.10 eV. That puts (0/−1) 1.35 eV and (−1/−3) 0.36 eV below HSE06's conduction-band bottom.", "At a charge of +1, it has 1 S at 2.38 Å and 3 Se at 2.47 to 2.97 Å, where Ge had 1 S at 2.44 Å and 2 Se at 2.57 Å, and lies 0.8 Å off the site. At a charge of 0, with one unpaired electron, it has 1 S at 2.36 Å and 2 Se at 2.46 to 2.68 Å, where Ge had 1 S at 2.44 Å and 2 Se at 2.57 Å, and lies 0.8 Å off the site. At a charge of −1, it has 1 S at 2.43 Å and 2 Se at 2.50 to 2.58 Å, where Ge had 1 S at 2.44 Å and 2 Se at 2.57 Å, and lies 0.8 Å off the site. At a charge of −3, it has 2 Ge at 2.55 Å, 1 S at 2.67 Å and 2 Se at 2.80 to 2.95 Å, where Ge had 1 S at 2.44 Å and 2 Se at 2.57 Å, and lies 0.3 Å off the site, and 2 Ge atoms have moved 0.8 to 1.0 Å towards the defect's site.", "The defect's own relaxation in DD-RSH-CAM gained 0.03 eV at +1, 0.03 eV at 0, 0.03 eV at −1, 0.05 eV at −2 and 0.04 eV at −3. At a charge of +1 and 0 a carrier has a wide orbital, which in so small a cell gains up to 0.13 eV too much by exchange with itself, so it may be bound that much less.", "The following capture's numbers are only for information, and aren't settled, since one of its two states isn't counted as stable. At a charge of −3 the defect can capture a hole from the valence-band top, which frees 1.05 eV. The atoms then move, by 10.6 amu^½ Å in mass-weighted distance, and give 0.25 eV to phonons, so the emission peaks at 0.80 eV. By the forces that set off that motion, the phonons' mean energy is 13 meV, and so the Huang–Rhys factor is 20. That makes the band 0.14 eV wide at half its height in the cold, and 0.27 eV at 300 K. The two states' parabolas cross 0.63 eV up, which is the classical barrier to capture without light. Any error in DD-RSH-CAM's gap passes into these energies. This capture is at the level (−2/−3), 1.05 eV above the valence-band top and 0.36 eV below the conduction-band bottom. That isn't among the levels above, since the state at a charge of −2 misses being stable by 0.18 eV where it comes nearest. In that state, with one unpaired electron and 58% of the atoms' spin on one Au, two Ge and two Se, it has 2 Ge at 2.63 Å, 1 S at 2.71 Å and 2 Se at 2.76 to 2.92 Å, where Ge had 1 S at 2.44 Å and 2 Se at 2.57 Å (of which 1 Se is now 3.25 Å away), and lies 0.8 Å off the site.", "Where Au has a partly filled d or f shell, its levels are less sure, since its starting structures and spins come from semilocal functionals, and a hybrid too can misplace such a shell. That near the conduction-band bottom, and at so high a charge, (−1/−3) may not lie in the gap at all, given the error of the correction for the cell's size."]}, "run_times": ["HSE06 single point, with a search for lower states, in our DFT code, 2 runs (64 atoms): 303 to 949 s each on 8 vCPUs (AMD EPYC, Intel Xeon).", "HSE06 relaxation, with a search for lower states, in our DFT code, 6 runs (64 atoms): 195 to 1,837 s each on 8 vCPUs (AMD EPYC, Intel Xeon).", "HSE06 band edges of the host in our DFT code, 2 runs (16 atoms): 47 to 88 s each on 16 vCPUs (Intel Xeon).", "HSE06 relaxation of the host's own cell in our DFT code (16 atoms): 236 s on 8 vCPUs (Intel Xeon).", "DD-RSH-CAM single point, with a search for lower states, in our DFT code, 2 runs (64 atoms): 412 to 415 s each on 8 vCPUs (AMD EPYC).", "DD-RSH-CAM relaxation, with a search for lower states, in our DFT code, 6 runs (64 atoms): 579 to 1,487 s each on 8 vCPUs (AMD EPYC, Intel Xeon).", "DD-RSH-CAM band edges of the host in our DFT code, 2 runs (16 atoms): 44 to 118 s each on 16 vCPUs (Intel Xeon).", "DD-RSH-CAM relaxation of the host's own cell in our DFT code (16 atoms): 495 s on 8 vCPUs (Intel Xeon).", "HSE06 single point of a reference in our DFT code, 2 runs (1 to 2 atoms): 9 to 20 s each on 8 vCPUs (AMD EPYC).", "r²SCAN+rVV10 single point, with a search for lower states, in our DFT code, 4 runs (64 atoms): 54 to 284 s each on 8 vCPUs (AMD EPYC, Intel Xeon).", "r²SCAN+rVV10 single point of a reference in our DFT code, 2 runs (1 to 2 atoms): 3 to 4 s each on 8 vCPUs (AMD EPYC)."]}